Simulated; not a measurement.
{"formula": "Li4NiSi2O7", "space_group": "P1", "property": "Bader charges", "method": {"name": "r²SCAN+U (U = 2.4 eV on Ni), with Bader's analysis of the density", "program": "our DFT code", "known_error": "In our tests on over 100 crystals, our DFT code's and VASP's mean charges of an element differed by 0.01 e in the median, and by about 0.3 e at most, in perchlorates, where our DFT code's match a calculation with all the electrons."}, "notes": ["Sites are numbered by element in the order of the structure's list, and are given only where an element's atoms differ by 0.05 e or more.", "A Bader charge is not an oxidation state: in a salt it's usually smaller, and in an alloy it also counts how the atoms share the space.", "Our own script averages the atoms' charges, and gives any maximum of the density on a bond between two like atoms of a non-metal or metalloid to those atoms.", "The remaining notes are on the crystal's structure and ground state.", "In our tests on oxides of divalent Mn or Ni, the gap in r²SCAN with a U was mostly too narrow, by up to 1.8 eV.", "r²SCAN+U can choose the wrong magnetic order, or give one to a crystal that really has none."], "values": {"mean_charges_e": {"Li": 0.89, "Ni": 1.3, "Si": 3.3, "O": -1.64}, "charges_of_unlike_sites_e": {"O1": -1.6, "O2": -1.69, "O3": -1.6, "O4": -1.72, "O5": -1.6, "O6": -1.68, "O7": -1.6}, "mean_basin_volumes_Å3": {"Li": 3.0, "Ni": 11.1, "Si": 2.8, "O": 15.7}}, "structure": {"cell": {"a": 4.449, "b": 5.204, "c": 6.704, "alpha": 98.72, "beta": 91.49, "gamma": 114.73}, "sites": [["Li", "1a", 0, 0, 0], ["Li", "1a", 0.1281, 0.2699, 0.4215], ["Li", "1a", 0.4226, 0.863, 0.2958], ["Li", "1a", 0.5796, 0.1521, 0.7072], ["Ni", "1a", 0.3083, 0.6005, 0.8651], ["Si", "1a", 0.7204, 0.4146, 0.1417], ["Si", "1a", 0.8801, 0.7164, 0.5647], ["O", "1a", 0.0538, 0.6701, 0.0839], ["O", "1a", 0.2047, 0.9735, 0.5101], ["O", "1a", 0.4215, 0.3052, 0.9596], ["O", "1a", 0.6057, 0.5627, 0.353], ["O", "1a", 0.7005, 0.834, 0.7406], ["O", "1a", 0.7855, 0.1502, 0.195], ["O", "1a", 0.9644, 0.4627, 0.6315]], "relaxed_in": "r²SCAN+U (U = 2.4 eV on Ni)", "starting_structure": "a calculated one from the Materials Project"}, "ground_state": {"method": "r²SCAN+U", "program": "our DFT code", "energy_above_hull_meV_per_atom": 45, "magnetic_order": "antiferromagnetic"}, "notes_on_the_results": {"notes": ["The remaining notes are on the crystal's structure and ground state.", "Another structure of this formula, one from the Materials Project in space group Cc, lies 9 meV per atom below the crystal."]}, "run_times": {"this_property": ["Our DFT code, r²SCAN+U single point with Bader charges (28 atoms, 147 k-points, spin-polarised): 31 s on 16 vCPUs (AMD EPYC)."]}}